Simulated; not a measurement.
{"material": "Mo₂N on Si(111)", "family": "metallic compounds on silicon and germanium", "design": {"semiconductor": "Si", "face": "(111)", "contact": "Mo2N"}, "name": "Mo₂N on Si(111)", "semiconductor": "Si", "semiconductor_face": "(111)", "contact": "Mo2N", "contact_structure": "relaxed from COD 1541975", "contact_space_group": "I4_1/amd", "spin": "none, so any magnetic order is left out", "terminating_element": null, "segregated_element": null, "method": "Periodic cells of alternating semiconductor and contact, each with two interfaces and its own orientation of the contact, which takes the strain. The learned potential PET-MAD chose each cell's endings and arrangement. Our DFT code then relaxed all but the semiconductor's middle in r²SCAN (PAW, 480 eV). A barrier joins r²SCAN's Fermi level to the bulk's HSE06 band edges through the electrostatic potential in that middle, with spin–orbit coupling in the valence edge. It and the interface energy are means of the cell's two interfaces. The interface energy is against the bulk semiconductor and the strained contact, whose strain energy is the learned potential's, at the chemical potentials given, which are in the middle of any range that is left free, and against the pure element for any added atoms. That with no reservoir has each cell at the potentials that favour it least, of those that the two crystals allow. A relaxation has settled once its forces are under 0.12 eV/Å and the next step promises under 0.03 eV, or once they are under 0.35 eV/Å and two steps have gained under 0.03 eV.", "check_against_measurements": {"summary": "This method failed its comparison with measurements on such contacts. Against published barriers of 12 compound contacts on Si and Ge, half of them sputtered nitrides and most with one reading, it was 0.30 eV off (root mean square). The difference between two contacts was 0.36 eV off, which is worse than the 0.26 eV of predicting none, and had the right sign in only 7 of 18 pairs that differ by 0.2 eV or more. Three of the nitrides, including the worst miss, had an amorphous layer at the interface, which the calculation lacks, but it fails without them too. SiGe and interface energies are unchecked. So these values are this method's, and aren't known to be a real contact's.", "properties": {}}, "notes": ["every interface is clean and at 0 K; the search lets the outer 3 to 4 Å of each crystal mix, which for a reactive metal can take up most or all of the contact, as that may be only 11 Å thick", "the search is short and can miss the lowest arrangement, and the barriers have no image lowering or band bending", "the k-mesh is shifted to leave out the zone's centre, so states at a band's very edge aren't sampled; a negative barrier means that the Fermi level lies in the band, and its size is rough", "VASP supplied the band edges' small steps from the k-mesh to the true extrema, and the spin–orbit shift"], "caution": "Some of these results are doubtful; see the notes after them.", "electron_barrier_eV": 0.49, "hole_barrier_eV": 0.63, "hse06_band_gap_eV": 1.12, "interface_energy_J_per_m2": 0.83, "interface_energy_with_no_reservoir_J_per_m2": 1.17, "values_are": "means over the cells", "cells_without_a_result": 0, "barrier_standard_error_eV": 0.1, "barrier_standard_error_is": "from the 0.14 eV by which such a contact's cells usually scatter", "chemical_potentials_against_the_elements_eV": {"Si": 0.0, "Mo": -0.24, "N": -0.48}, "cells": [{"contact_face": "(101)", "contact_strains_percent": [2.4, -1.9], "area_angstrom2": 76.9, "formula": "Mo53N33Si96", "electron_barrier_eV": 0.57, "hole_barrier_eV": 0.55, "interface_energy_J_per_m2": 0.82, "rough_electron_barriers_at_the_semiconductors_upper_and_lower_faces_from_the_field_in_its_middle_eV": [0.4, 0.73], "k_mesh": [4, 4, 1], "largest_force_eV_per_angstrom": 0.125, "relaxation_settled": true, "thickest_mixed_layer_angstrom": 0.0, "contact_atoms": 86, "contact_atoms_over_3.6_angstrom_from_the_semiconductors": 53, "structure_from_the_learned_potential": {"lattice_angstrom": [[-7.693, 0.0, 0.0], [1.923, -9.993, 0.0], [0.137, 0.434, 38.23]], "species": ["Mo", "Mo", "Mo", "Mo", "Mo", "Mo", "N", "Mo", "Mo", "N", "Mo", "Mo", "N", "Mo", "N", "N", "Mo", "Mo", "N", "Mo", "N", "N", "N", "Mo", "Si", "Si", "Si", "Si", "Si", "Si", "Si", "Si", "Si", "Si", "Si", "Si", "Si", "Si", "Si", "Si", "Si", "Si", "Si", "Si", "Si", "Si", "Si", "Si", "Si", "Si", "Si", "Si", "Si", "Si", "Si", "Si", "Si", "Si", "Si", "Si", "Si", "Si", "Si", "Si", "Si", "Si", "Si", "Si", "Si", "Si", "Si", "Si", "Si", "Si", "Si", "Si", "Si", "Si", "Si", "Si", "Si", "Si", "Si", "Si", "Si", "Si", "Si", "Si", "Si", "Si", "Si", "Si", "Si", "Si", "Si", "Si", "Si", "Si", "Si", "Si", "Si", "Si", "Si", "Si", "Si", "Si", "Si", "Si", "Si", "Si", "Si", "Si", "Si", "Si", "Si", "Si", "Si", "Si", "Si", "Si", "N", "N", "N", "Mo", "Mo", "Mo", "N", "N", "N", "Mo", "Mo", "N", "Mo", "Mo", "Mo", "N", "Mo", "Mo", "Mo", "Mo", "Mo", "Mo", "Mo", "Mo", "Mo", "Mo", "N", "N", "N", "N", "N", "N", "N", "N", "Mo", "Mo", "Mo", "Mo", "Mo", "Mo", "Mo", "Mo", "Mo", "Mo", "Mo", "Mo", "Mo", "Mo", "Mo", "Mo", "N", "N", "N", "N", "N", "N", "N", "N", "Mo", "Mo", "Mo", "Mo"], "cartesian_positions_angstrom": [[-5.913, -5.979, -15.743], [-6.908, -0.971, -15.661], [-1.539, -8.565, -15.714], [-2.491, -3.558, -15.685], [-4.217, -8.445, -14.84], [-0.875, -5.793, -14.851], [-3.579, -2.03, -14.824], [-1.765, -0.812, -14.763], [-5.283, -3.487, -14.72], [-5.226, -6.919, -14.014], [-3.562, -5.627, -14.019], [0.72, -8.097, -13.956], [-6.293, -1.897, -13.881], [-0.298, -3.195, -13.9], [-1.966, -4.388, -13.848], [-0.992, -9.347, -13.844], [-4.724, -0.497, -13.858], [-6.424, -5.505, -13.129], [-0.475, -6.655, -13.068], [-7.217, -0.208, -13.004], [-4.668, -4.262, -12.939], [-1.282, -1.52, -12.953], [-3.71, -8.875, -12.917], [-1.945, -7.959, -12.527], [-5.886, -7.894, -11.4], [-0.043, -4.328, -11.297], [-4.071, -4.429, -11.298], [-1.8, -1.245, -11.308], [-5.613, -1.124, -11.156], [-3.771, -6.789, -10.876], [-0.226, -6.762, -10.812], [-1.763, -9.834, -10.756], [-2.045, -3.419, -10.533], [-7.624, -0.042, -10.411], [-5.871, -3.292, -10.352], [-3.829, -6.673, -8.415], [-0.038, -6.653, -8.362], [-1.852, -9.945, -8.347], [-1.963, -3.361, -8.199], [-7.658, 0.004, -8.109], [-5.768, -3.326, -8.07], [-5.766, -5.604, -7.503], [-3.776, -8.853, -7.49], [-1.942, -5.59, -7.473], [0.013, -8.834, -7.46], [-3.836, -2.162, -7.452], [-0.033, -2.24, -7.421], [0.0, -2.221, -5.104], [0.0, -8.883, -5.104], [-3.846, -2.221, -5.104], [-3.846, -8.883, -5.104], [-5.77, -5.552, -5.104], [-1.923, -5.552, -5.104], [-5.77, -1.11, -4.318], [-5.77, -7.773, -4.318], [-1.923, -1.11, -4.318], [-1.923, -7.773, -4.318], [-3.846, -4.442, -4.318], [0.0, -4.442, -4.318], [-5.77, -1.11, -1.963], [-5.77, -7.773, -1.963], [-1.923, -1.11, -1.963], [-1.923, -7.773, -1.963], [-3.846, -4.442, -1.963], [0.0, -4.442, -1.963], [-3.846, 0.0, -1.178], [-3.846, -6.662, -1.178], [0.0, 0.0, -1.178], [0.0, -6.662, -1.178], [-1.923, -3.331, -1.178], [-5.77, -3.331, -1.178], [-3.846, 0.0, 1.178], [-3.846, -6.662, 1.178], [0.0, 0.0, 1.178], [0.0, -6.662, 1.178], [-1.923, -3.331, 1.178], [-5.77, -3.331, 1.178], [0.0, -8.883, 1.963], [-1.923, -5.552, 1.963], [-3.846, -8.883, 1.963], [-5.77, -5.552, 1.963], [0.0, -2.221, 1.963], [-3.846, -2.221, 1.963], [0.0, -8.883, 4.318], [-1.923, -5.552, 4.318], [-3.846, -8.883, 4.318], [-5.77, -5.552, 4.318], [0.0, -2.221, 4.318], [-3.846, -2.221, 4.318], [-5.77, -7.773, 5.104], [0.0, -4.442, 5.104], [-1.923, -7.773, 5.104], [-3.846, -4.442, 5.104], [-5.77, -1.11, 5.104], [-1.923, -1.11, 5.104], [-1.903, -1.094, 7.443], [-5.806, -1.136, 7.448], [-1.914, -7.753, 7.456], [-0.017, -4.485, 7.466], [-5.725, -7.753, 7.481], [-3.902, -4.432, 7.482], [-3.867, -0.008, 8.107], [-1.943, -3.336, 8.16], [-5.756, -9.964, 8.27], [-5.846, -3.341, 8.308], [0.032, -6.704, 8.304], [-3.806, -6.632, 8.332], [-3.868, -0.049, 10.399], [-1.939, -3.295, 10.478], [-5.746, -9.873, 10.63], [-5.946, -3.287, 10.681], [-0.017, -6.826, 10.701], [-3.637, -6.587, 10.72], [-3.943, -2.213, 11.153], [-3.712, -8.878, 11.416], [-0.198, -2.048, 11.453], [-0.115, -9.088, 11.44], [-1.694, -5.41, 11.554], [-5.12, -5.158, 11.844], [0.911, -6.342, 12.86], [-0.829, -1.783, 13.072], [-4.22, -4.336, 13.09], [-3.208, -8.929, 13.093], [-2.64, -2.982, 13.204], [-1.424, -7.771, 13.22], [-1.822, -0.132, 14.038], [-5.939, -8.973, 14.018], [-3.6, -1.394, 14.051], [-6.943, -3.883, 14.077], [-5.169, -2.822, 14.144], [-0.919, -5.173, 14.135], [-2.687, -6.394, 14.138], [-4.412, -7.616, 14.207], [-2.633, -9.782, 14.877], [-0.409, -2.452, 14.954], [-6.272, -1.244, 15.029], [-3.638, -4.825, 15.007], [0.644, -7.538, 15.033], [-5.451, -9.73, 15.873], [-6.414, -4.725, 15.905], [-2.958, -2.272, 15.872], [-2.022, -7.307, 15.882], [-0.378, -9.627, 16.692], [-1.342, -4.594, 16.757], [-5.599, -2.196, 16.867], [-4.681, -7.167, 16.754], [0.241, -3.199, 16.905], [1.16, -8.189, 16.934], [-3.104, -5.764, 16.876], [-4.081, -0.74, 16.833], [-6.703, -0.623, 17.732], [-5.726, -5.643, 17.72], [-2.389, -3.082, 17.761], [-1.409, -8.122, 17.77], [-0.828, -1.684, 17.892], [0.128, -6.673, 17.887], [-4.158, -4.22, 17.883], [-3.207, -9.211, 17.883], [-6.765, -4.087, 18.666], [-5.846, -9.11, 18.688], [-2.487, -6.594, 18.724], [-3.509, -1.59, 18.747], [-1.034, -8.76, 19.729], [-1.973, -3.732, 19.712], [-6.219, -1.232, 19.684], [-5.315, -6.239, 19.673], [-1.201, -1.153, 20.517], [-0.239, -6.166, 20.533], [-4.596, -3.62, 20.525], [-3.632, -8.626, 20.53], [-6.4, -4.702, 20.623], [-5.43, -9.726, 20.645], [-2.071, -7.201, 20.679], [-3.024, -2.22, 20.693], [-5.662, -2.09, 21.585], [-4.694, -7.08, 21.506], [-1.287, -4.631, 21.44], [-0.347, -9.632, 21.49], [0.263, -3.216, 21.726], [1.229, -8.225, 21.68], [-3.121, -5.666, 21.622], [-4.121, -0.645, 21.556]]}, "structure_relaxed_in_r2scan": {"lattice_angstrom": [[-7.693, 0.0, 0.0], [1.923, -9.993, 0.0], [0.383, 0.272, 38.239]], "species": ["Mo", "Mo", "Mo", "Mo", "Mo", "Mo", "N", "Mo", "Mo", "N", "Mo", "Mo", "N", "Mo", "N", "N", "Mo", "Mo", "N", "Mo", "N", "N", "N", "Mo", "Si", "Si", "Si", "Si", "Si", "Si", "Si", "Si", "Si", "Si", "Si", "Si", "Si", "Si", "Si", "Si", "Si", "Si", "Si", "Si", "Si", "Si", "Si", "Si", "Si", "Si", "Si", "Si", "Si", "Si", "Si", "Si", "Si", "Si", "Si", "Si", "Si", "Si", "Si", "Si", "Si", "Si", "Si", "Si", "Si", "Si", "Si", "Si", "Si", "Si", "Si", "Si", "Si", "Si", "Si", "Si", "Si", "Si", "Si", "Si", "Si", "Si", "Si", "Si", "Si", "Si", "Si", "Si", "Si", "Si", "Si", "Si", "Si", "Si", "Si", "Si", "Si", "Si", "Si", "Si", "Si", "Si", "Si", "Si", "Si", "Si", "Si", "Si", "Si", "Si", "Si", "Si", "Si", "Si", "Si", "Si", "N", "N", "N", "Mo", "Mo", "Mo", "N", "N", "N", "Mo", "Mo", "N", "Mo", "Mo", "Mo", "N", "Mo", "Mo", "Mo", "Mo", "Mo", "Mo", "Mo", "Mo", "Mo", "Mo", "N", "N", "N", "N", "N", "N", "N", "N", "Mo", "Mo", "Mo", "Mo", "Mo", "Mo", "Mo", "Mo", "Mo", "Mo", "Mo", "Mo", "Mo", "Mo", "Mo", "Mo", "N", "N", "N", "N", "N", "N", "N", "N", "Mo", "Mo", "Mo", "Mo"], "cartesian_positions_angstrom": [[-5.96, -5.973, -15.755], [-6.987, -1.039, -15.688], [-1.567, -8.527, -15.764], [-2.539, -3.54, -15.722], [-4.23, -8.478, -14.888], [-0.868, -5.885, -14.906], [-3.624, -2.026, -14.902], [-1.777, -0.845, -14.732], [-5.274, -3.499, -14.742], [-5.235, -6.92, -14.08], [-3.598, -5.649, -14.049], [0.695, -8.102, -14.006], [-6.327, -1.894, -13.942], [-0.314, -3.244, -13.916], [-1.984, -4.412, -13.928], [-1.011, -9.348, -13.91], [-4.769, -0.459, -13.876], [-6.437, -5.505, -13.148], [-0.482, -6.643, -13.104], [-7.176, -0.19, -13.011], [-4.698, -4.268, -12.961], [-1.255, -1.552, -12.975], [-3.705, -8.83, -12.956], [-1.976, -7.905, -12.497], [-5.927, -7.873, -11.414], [-0.056, -4.369, -11.269], [-4.094, -4.419, -11.307], [-1.798, -1.24, -11.32], [-5.615, -1.089, -11.153], [-3.781, -6.785, -10.901], [-0.26, -6.776, -10.749], [-1.738, -9.794, -10.756], [-2.061, -3.411, -10.549], [-7.641, -0.02, -10.418], [-5.886, -3.268, -10.354], [-3.841, -6.665, -8.426], [-0.029, -6.661, -8.336], [-1.856, -9.956, -8.344], [-1.968, -3.376, -8.205], [-7.659, 0.009, -8.1], [-5.771, -3.323, -8.072], [-5.766, -5.598, -7.503], [-3.774, -8.846, -7.494], [-1.947, -5.6, -7.471], [0.005, -8.845, -7.451], [-3.832, -2.169, -7.456], [-0.042, -2.241, -7.429], [0.0, -2.221, -5.104], [0.0, -8.883, -5.104], [-3.846, -2.221, -5.104], [-3.846, -8.883, -5.104], [-5.77, -5.552, -5.104], [-1.923, -5.552, -5.104], [-5.77, -1.11, -4.318], [-5.77, -7.773, -4.318], [-1.923, -1.11, -4.318], [-1.923, -7.773, -4.318], [-3.846, -4.442, -4.318], [0.0, -4.442, -4.318], [-5.77, -1.11, -1.963], [-5.77, -7.773, -1.963], [-1.923, -1.11, -1.963], [-1.923, -7.773, -1.963], [-3.846, -4.442, -1.963], [0.0, -4.442, -1.963], [-3.846, 0.0, -1.178], [-3.846, -6.662, -1.178], [0.0, 0.0, -1.178], [0.0, -6.662, -1.178], [-1.923, -3.331, -1.178], [-5.77, -3.331, -1.178], [-3.846, 0.0, 1.178], [-3.846, -6.662, 1.178], [0.0, 0.0, 1.178], [0.0, -6.662, 1.178], [-1.923, -3.331, 1.178], [-5.77, -3.331, 1.178], [0.0, -8.883, 1.963], [-1.923, -5.552, 1.963], [-3.846, -8.883, 1.963], [-5.77, -5.552, 1.963], [0.0, -2.221, 1.963], [-3.846, -2.221, 1.963], [0.0, -8.883, 4.318], [-1.923, -5.552, 4.318], [-3.846, -8.883, 4.318], [-5.77, -5.552, 4.318], [0.0, -2.221, 4.318], [-3.846, -2.221, 4.318], [-5.77, -7.773, 5.104], [0.0, -4.442, 5.104], [-1.923, -7.773, 5.104], [-3.846, -4.442, 5.104], [-5.77, -1.11, 5.104], [-1.923, -1.11, 5.104], [-1.893, -1.084, 7.45], [-5.799, -1.133, 7.446], [-1.897, -7.748, 7.461], [-0.015, -4.475, 7.466], [-5.704, -7.755, 7.478], [-3.896, -4.431, 7.488], [-3.863, -0.006, 8.11], [-1.943, -3.322, 8.167], [-5.74, -9.959, 8.278], [-5.846, -3.334, 8.302], [0.058, -6.694, 8.293], [-3.791, -6.634, 8.328], [-3.877, -0.092, 10.4], [-1.983, -3.282, 10.498], [-5.725, -9.845, 10.648], [-6.004, -3.314, 10.676], [-0.065, -6.841, 10.683], [-3.637, -6.583, 10.717], [-4.028, -2.226, 11.198], [-3.672, -8.863, 11.446], [-0.225, -2.023, 11.458], [-0.132, -9.106, 11.406], [-1.7, -5.399, 11.554], [-5.128, -5.177, 11.824], [0.917, -6.359, 12.812], [-0.81, -1.744, 13.103], [-4.202, -4.408, 13.092], [-3.145, -8.891, 13.124], [-2.648, -3.032, 13.178], [-1.304, -7.72, 13.25], [-1.793, -0.074, 14.053], [-5.871, -8.943, 14.098], [-3.489, -1.367, 14.085], [-6.874, -3.874, 14.123], [-5.057, -2.83, 14.084], [-0.858, -5.139, 14.167], [-2.61, -6.388, 14.19], [-4.365, -7.575, 14.227], [-2.623, -9.748, 14.867], [-0.322, -2.392, 14.908], [-6.179, -1.231, 15.069], [-3.608, -4.804, 15.011], [0.654, -7.465, 15.047], [-5.366, -9.717, 15.901], [-6.327, -4.698, 15.962], [-2.82, -2.227, 15.835], [-1.991, -7.312, 15.9], [-0.304, -9.616, 16.682], [-1.286, -4.545, 16.787], [-5.516, -2.161, 16.869], [-4.597, -7.181, 16.801], [0.321, -3.178, 16.92], [1.227, -8.156, 16.929], [-3.041, -5.736, 16.872], [-3.974, -0.745, 16.833], [-6.633, -0.612, 17.819], [-5.643, -5.633, 17.745], [-2.331, -3.04, 17.83], [-1.311, -8.126, 17.796], [-0.772, -1.651, 17.773], [0.2, -6.642, 17.828], [-4.062, -4.208, 17.884], [-3.124, -9.224, 17.849], [-6.664, -4.046, 18.698], [-5.775, -9.031, 18.713], [-2.396, -6.572, 18.732], [-3.48, -1.534, 18.776], [-0.858, -8.948, 19.686], [-1.739, -3.985, 19.644], [-5.961, -1.445, 19.63], [-5.125, -6.413, 19.63], [-0.981, -1.334, 20.632], [-0.049, -6.308, 20.546], [-4.38, -3.765, 20.539], [-3.464, -8.763, 20.487], [-6.198, -4.855, 20.589], [-5.2, -9.927, 20.557], [-1.873, -7.358, 20.63], [-2.784, -2.403, 20.588], [-5.45, -2.252, 21.56], [-4.483, -7.227, 21.502], [-1.072, -4.787, 21.446], [-0.148, -9.784, 21.484], [0.488, -3.397, 21.749], [1.474, -8.439, 21.646], [-2.918, -5.817, 21.59], [-3.908, -0.823, 21.511]]}}, {"contact_face": "(101)", "contact_strains_percent": [2.4, -1.9], "area_angstrom2": 76.9, "formula": "Mo54N34Si96", "electron_barrier_eV": 0.42, "hole_barrier_eV": 0.7, "interface_energy_J_per_m2": 0.84, "k_mesh": [4, 4, 1], "largest_force_eV_per_angstrom": 0.082, "relaxation_settled": true, "thickest_mixed_layer_angstrom": 0.5, "contact_atoms": 88, "contact_atoms_over_3.6_angstrom_from_the_semiconductors": 56, "structure_from_the_learned_potential": {"lattice_angstrom": [[-7.693, 0.0, 0.0], [1.923, -9.993, 0.0], [2.365, -2.71, 38.557]], "species": ["Mo", "Mo", "Mo", "Mo", "Mo", "N", "Mo", "Mo", "Mo", "Mo", "N", "Mo", "Mo", "N", "N", "Mo", "N", "Mo", "Mo", "N", "N", "N", "N", "Si", "N", "Si", "Si", "Si", "Si", "Si", "Si", "Si", "Si", "Si", "Si", "Si", "Si", "Si", "Si", "Si", "Si", "Si", "Si", "Si", "Si", "Si", "Si", "Si", "Si", "Si", "Si", "Si", "Si", "Si", "Si", "Si", "Si", "Si", "Si", "Si", "Si", "Si", "Si", "Si", "Si", "Si", "Si", "Si", "Si", "Si", "Si", "Si", "Si", "Si", "Si", "Si", "Si", "Si", "Si", "Si", "Si", "Si", "Si", "Si", "Si", "Si", "Si", "Si", "Si", "Si", "Si", "Si", "Si", "Si", "Si", "Si", "Si", "Si", "Si", "Si", "Si", "Si", "Si", "Si", "Si", "Si", "Si", "Si", "Si", "Si", "Si", "Si", "Si", "Si", "Si", "Si", "Si", "Si", "Si", "Si", "N", "N", "N", "Mo", "N", "Mo", "Mo", "Mo", "Mo", "N", "N", "N", "Mo", "N", "Mo", "Mo", "Mo", "Mo", "Mo", "Mo", "Mo", "Mo", "Mo", "Mo", "Mo", "Mo", "Mo", "Mo", "N", "N", "N", "N", "N", "N", "N", "N", "Mo", "Mo", "Mo", "Mo", "Mo", "Mo", "Mo", "Mo", "Mo", "Mo", "Mo", "Mo", "Mo", "Mo", "Mo", "Mo", "N", "N", "N", "N", "N", "N", "N", "N", "Mo", "Mo", "Mo", "Mo"], "cartesian_positions_angstrom": [[-3.579, -5.49, -15.864], [-4.545, -0.473, -15.832], [0.664, -7.899, -15.822], [-0.259, -2.894, -15.816], [-5.207, -3.026, -14.972], [1.761, -9.415, -15.013], [-0.966, -5.715, -14.925], [-1.944, -0.69, -14.917], [-4.229, -7.994, -14.852], [-5.888, -5.933, -14.159], [-4.278, -4.585, -14.118], [-6.733, -0.966, -14.133], [-2.476, -3.444, -14.067], [-3.26, -9.575, -13.988], [0.156, -7.116, -13.953], [-1.43, -8.407, -13.969], [-0.818, -2.133, -13.844], [-4.045, -1.077, -13.258], [-3.138, -6.034, -13.184], [-5.688, -2.399, -13.128], [-1.3, -4.887, -13.063], [-4.886, -7.302, -13.012], [-2.267, -0.065, -12.923], [-1.293, -1.36, -12.267], [-7.399, -0.814, -11.76], [-5.967, -1.844, -11.531], [-1.961, -7.818, -11.472], [-0.483, -4.7, -11.502], [-5.521, -7.467, -11.376], [-3.815, -4.286, -11.31], [-2.7, -9.934, -10.629], [-0.019, -6.822, -10.632], [-1.95, -3.056, -10.621], [-5.092, -9.585, -10.534], [-5.999, -3.851, -10.543], [-3.645, -6.451, -10.446], [-3.927, -0.06, -8.328], [-5.748, -9.944, -8.281], [0.024, -6.698, -8.276], [-1.904, -3.229, -8.258], [-5.824, -3.433, -8.225], [-3.755, -6.62, -8.134], [-0.049, -8.926, -7.517], [-3.898, -2.256, -7.485], [-1.839, -5.48, -7.463], [0.026, -2.178, -7.465], [-3.831, -8.866, -7.435], [-5.758, -5.616, -7.424], [0.0, -2.221, -5.104], [0.0, -8.883, -5.104], [-3.846, -2.221, -5.104], [-3.846, -8.883, -5.104], [-5.77, -5.552, -5.104], [-1.923, -5.552, -5.104], [-5.77, -1.11, -4.318], [-5.77, -7.773, -4.318], [-1.923, -1.11, -4.318], [-1.923, -7.773, -4.318], [-3.846, -4.442, -4.318], [0.0, -4.442, -4.318], [-5.77, -1.11, -1.963], [-5.77, -7.773, -1.963], [-1.923, -1.11, -1.963], [-1.923, -7.773, -1.963], [-3.846, -4.442, -1.963], [0.0, -4.442, -1.963], [-3.846, 0.0, -1.178], [-3.846, -6.662, -1.178], [0.0, 0.0, -1.178], [0.0, -6.662, -1.178], [-1.923, -3.331, -1.178], [-5.77, -3.331, -1.178], [-3.846, 0.0, 1.178], [-3.846, -6.662, 1.178], [0.0, 0.0, 1.178], [0.0, -6.662, 1.178], [-1.923, -3.331, 1.178], [-5.77, -3.331, 1.178], [0.0, -8.883, 1.963], [-1.923, -5.552, 1.963], [-3.846, -8.883, 1.963], [-5.77, -5.552, 1.963], [0.0, -2.221, 1.963], [-3.846, -2.221, 1.963], [0.0, -8.883, 4.318], [-1.923, -5.552, 4.318], [-3.846, -8.883, 4.318], [-5.77, -5.552, 4.318], [0.0, -2.221, 4.318], [-3.846, -2.221, 4.318], [-5.77, -7.773, 5.104], [0.0, -4.442, 5.104], [-1.923, -7.773, 5.104], [-3.846, -4.442, 5.104], [-5.77, -1.11, 5.104], [-1.923, -1.11, 5.104], [-1.958, -7.771, 7.427], [-5.777, -1.104, 7.44], [0.003, -4.408, 7.465], [-5.796, -7.788, 7.484], [-1.87, -1.127, 7.483], [-3.881, -4.46, 7.495], [-3.827, -0.02, 8.108], [-0.052, -6.638, 8.153], [-1.947, -3.36, 8.284], [-5.776, -3.281, 8.296], [-3.874, -6.696, 8.288], [-5.725, -9.995, 8.358], [-3.711, -0.053, 10.396], [-0.098, -6.611, 10.461], [-1.995, -3.417, 10.663], [-5.741, -3.209, 10.67], [-3.905, -6.683, 10.669], [-5.705, -9.971, 10.796], [-5.894, -5.475, 11.149], [-0.011, -8.806, 11.21], [-0.11, -2.246, 11.462], [-3.568, -8.948, 11.456], [-3.803, -2.092, 11.569], [-1.98, -5.723, 11.603], [-2.89, -9.292, 13.129], [-0.309, -2.176, 13.247], [-3.922, -4.543, 13.3], [-2.271, -3.472, 13.356], [0.618, -7.044, 13.433], [-6.357, -0.727, 13.43], [-1.013, -8.19, 13.469], [-5.434, -5.799, 13.54], [-3.799, -1.0, 14.16], [-0.061, -9.85, 14.115], [-0.975, -4.779, 14.245], [-5.373, -2.351, 14.25], [-2.722, -5.956, 14.317], [-4.366, -7.309, 14.333], [-6.028, -8.594, 14.36], [-6.95, -3.649, 14.434], [-0.954, -1.261, 15.06], [-3.325, -8.854, 15.153], [-4.279, -3.813, 15.229], [0.022, -6.236, 15.231], [-0.635, -9.024, 16.054], [-5.946, -1.409, 16.047], [-1.604, -4.019, 16.115], [-4.943, -6.453, 16.216], [-2.324, -6.568, 17.021], [-3.302, -1.555, 16.924], [-6.663, -4.05, 16.986], [-5.684, -9.105, 16.909], [-4.881, -2.95, 17.09], [-3.876, -8.013, 17.082], [-1.474, -0.529, 17.044], [-0.511, -5.498, 17.163], [-5.62, -5.577, 18.009], [-6.558, -0.611, 17.936], [-2.251, -3.08, 17.916], [-1.244, -8.143, 17.884], [-3.797, -4.51, 18.07], [-2.818, -9.539, 18.063], [-0.422, -2.028, 18.078], [0.557, -7.061, 18.079], [-5.466, -2.111, 18.933], [-4.498, -7.128, 18.907], [-0.209, -9.65, 18.911], [-1.198, -4.618, 18.912], [-1.711, -7.496, 19.858], [-2.694, -2.481, 19.871], [-5.984, -4.98, 19.965], [-5.055, -9.985, 19.906], [-3.368, -5.11, 20.74], [-2.418, -10.105, 20.71], [-0.035, -2.578, 20.694], [0.93, -7.576, 20.719], [-5.934, -1.493, 20.883], [-4.946, -6.518, 20.912], [-0.619, -9.02, 20.832], [-1.584, -3.992, 20.862], [-6.671, -4.097, 21.704], [-5.73, -9.086, 21.673], [-3.287, -1.63, 21.771], [-2.302, -6.664, 21.706], [-4.81, -3.083, 21.714], [-3.882, -8.072, 21.826], [-1.51, -0.509, 21.921], [-0.533, -5.518, 21.915]]}, "structure_relaxed_in_r2scan": {"lattice_angstrom": [[-7.693, 0.0, 0.0], [1.923, -9.993, 0.0], [2.372, -2.54, 38.518]], "species": ["Mo", "Mo", "Mo", "Mo", "Mo", "N", "Mo", "Mo", "Mo", "Mo", "N", "Mo", "Mo", "N", "N", "Mo", "N", "Mo", "Mo", "N", "N", "N", "N", "Si", "N", "Si", "Si", "Si", "Si", "Si", "Si", "Si", "Si", "Si", "Si", "Si", "Si", "Si", "Si", "Si", "Si", "Si", "Si", "Si", "Si", "Si", "Si", "Si", "Si", "Si", "Si", "Si", "Si", "Si", "Si", "Si", "Si", "Si", "Si", "Si", "Si", "Si", "Si", "Si", "Si", "Si", "Si", "Si", "Si", "Si", "Si", "Si", "Si", "Si", "Si", "Si", "Si", "Si", "Si", "Si", "Si", "Si", "Si", "Si", "Si", "Si", "Si", "Si", "Si", "Si", "Si", "Si", "Si", "Si", "Si", "Si", "Si", "Si", "Si", "Si", "Si", "Si", "Si", "Si", "Si", "Si", "Si", "Si", "Si", "Si", "Si", "Si", "Si", "Si", "Si", "Si", "Si", "Si", "Si", "Si", "N", "N", "N", "Mo", "N", "Mo", "Mo", "Mo", "Mo", "N", "N", "N", "Mo", "N", "Mo", "Mo", "Mo", "Mo", "Mo", "Mo", "Mo", "Mo", "Mo", "Mo", "Mo", "Mo", "Mo", "Mo", "N", "N", "N", "N", "N", "N", "N", "N", "Mo", "Mo", "Mo", "Mo", "Mo", "Mo", "Mo", "Mo", "Mo", "Mo", "Mo", "Mo", "Mo", "Mo", "Mo", "Mo", "N", "N", "N", "N", "N", "N", "N", "N", "Mo", "Mo", "Mo", "Mo"], "cartesian_positions_angstrom": [[-3.697, -5.454, -15.871], [-4.638, -0.451, -15.822], [0.596, -7.852, -15.886], [-0.373, -2.839, -15.815], [-5.309, -2.925, -14.983], [1.682, -9.341, -15.078], [-1.112, -5.594, -14.929], [-2.002, -0.653, -14.918], [-4.327, -7.92, -14.864], [-6.018, -5.85, -14.195], [-4.376, -4.543, -14.162], [-6.846, -0.861, -14.155], [-2.567, -3.426, -13.987], [-3.311, -9.524, -14.005], [0.059, -7.06, -14.062], [-1.501, -8.366, -14.0], [-0.88, -2.077, -13.838], [-4.071, -1.042, -13.27], [-3.185, -5.923, -13.173], [-5.754, -2.315, -13.145], [-1.332, -4.834, -13.039], [-4.981, -7.21, -13.071], [-2.302, 0.011, -12.931], [-1.385, -1.317, -12.264], [-7.465, -0.754, -11.79], [-6.036, -1.78, -11.554], [-1.984, -7.82, -11.499], [-0.501, -4.642, -11.471], [-5.555, -7.409, -11.405], [-3.829, -4.224, -11.288], [-2.755, -9.906, -10.643], [-0.054, -6.79, -10.656], [-1.967, -3.011, -10.582], [-5.146, -9.536, -10.548], [-6.026, -3.783, -10.547], [-3.686, -6.401, -10.459], [-3.938, -0.065, -8.35], [-5.765, -9.941, -8.288], [0.017, -6.698, -8.286], [-1.907, -3.243, -8.235], [-5.838, -3.425, -8.226], [-3.76, -6.635, -8.148], [-0.062, -8.924, -7.519], [-3.901, -2.256, -7.483], [-1.848, -5.492, -7.458], [0.016, -2.176, -7.457], [-3.838, -8.877, -7.437], [-5.763, -5.614, -7.433], [0.0, -2.221, -5.104], [0.0, -8.883, -5.104], [-3.846, -2.221, -5.104], [-3.846, -8.883, -5.104], [-5.77, -5.552, -5.104], [-1.923, -5.552, -5.104], [-5.77, -1.11, -4.318], [-5.77, -7.773, -4.318], [-1.923, -1.11, -4.318], [-1.923, -7.773, -4.318], [-3.846, -4.442, -4.318], [0.0, -4.442, -4.318], [-5.77, -1.11, -1.963], [-5.77, -7.773, -1.963], [-1.923, -1.11, -1.963], [-1.923, -7.773, -1.963], [-3.846, -4.442, -1.963], [0.0, -4.442, -1.963], [-3.846, 0.0, -1.178], [-3.846, -6.662, -1.178], [0.0, 0.0, -1.178], [0.0, -6.662, -1.178], [-1.923, -3.331, -1.178], [-5.77, -3.331, -1.178], [-3.846, 0.0, 1.178], [-3.846, -6.662, 1.178], [0.0, 0.0, 1.178], [0.0, -6.662, 1.178], [-1.923, -3.331, 1.178], [-5.77, -3.331, 1.178], [0.0, -8.883, 1.963], [-1.923, -5.552, 1.963], [-3.846, -8.883, 1.963], [-5.77, -5.552, 1.963], [0.0, -2.221, 1.963], [-3.846, -2.221, 1.963], [0.0, -8.883, 4.318], [-1.923, -5.552, 4.318], [-3.846, -8.883, 4.318], [-5.77, -5.552, 4.318], [0.0, -2.221, 4.318], [-3.846, -2.221, 4.318], [-5.77, -7.773, 5.104], [0.0, -4.442, 5.104], [-1.923, -7.773, 5.104], [-3.846, -4.442, 5.104], [-5.77, -1.11, 5.104], [-1.923, -1.11, 5.104], [-1.952, -7.756, 7.44], [-5.768, -1.092, 7.429], [0.016, -4.399, 7.466], [-5.787, -7.785, 7.488], [-1.868, -1.119, 7.481], [-3.864, -4.458, 7.496], [-3.824, -0.01, 8.118], [-0.035, -6.626, 8.163], [-1.935, -3.355, 8.283], [-5.754, -3.265, 8.276], [-3.874, -6.686, 8.32], [-5.718, -9.994, 8.336], [-3.693, -0.018, 10.409], [-0.076, -6.596, 10.476], [-1.956, -3.392, 10.673], [-5.707, -3.152, 10.652], [-3.904, -6.671, 10.727], [-5.66, -9.931, 10.777], [-5.919, -5.392, 11.189], [0.035, -8.802, 11.226], [-0.071, -2.199, 11.451], [-3.559, -8.934, 11.497], [-3.762, -2.071, 11.57], [-1.955, -5.709, 11.629], [-2.76, -9.286, 13.166], [-0.259, -2.175, 13.246], [-3.837, -4.532, 13.334], [-2.142, -3.453, 13.378], [0.719, -7.075, 13.419], [-6.263, -0.726, 13.401], [-0.936, -8.198, 13.481], [-5.331, -5.845, 13.53], [-3.74, -1.019, 14.133], [0.027, -9.855, 14.197], [-0.884, -4.831, 14.348], [-5.287, -2.365, 14.286], [-2.645, -5.971, 14.324], [-4.241, -7.342, 14.331], [-5.936, -8.611, 14.356], [-6.913, -3.638, 14.378], [-0.879, -1.356, 15.086], [-3.23, -8.873, 15.178], [-4.159, -3.871, 15.234], [0.142, -6.368, 15.231], [-0.59, -8.973, 16.066], [-5.939, -1.395, 16.025], [-1.553, -3.918, 16.099], [-4.906, -6.414, 16.175], [-2.264, -6.519, 17.044], [-3.261, -1.528, 16.984], [-6.623, -4.009, 16.994], [-5.628, -9.069, 16.951], [-4.827, -2.911, 17.023], [-3.818, -7.955, 17.052], [-1.417, -0.493, 16.993], [-0.471, -5.442, 17.088], [-5.592, -5.534, 17.99], [-6.512, -0.577, 17.972], [-2.205, -3.042, 17.973], [-1.219, -8.091, 17.956], [-3.765, -4.462, 18.004], [-2.779, -9.498, 17.986], [-0.38, -1.986, 17.979], [0.576, -7.014, 17.973], [-5.406, -2.144, 18.919], [-4.463, -7.092, 18.896], [-0.154, -9.664, 18.897], [-1.123, -4.621, 18.922], [-1.803, -7.207, 19.822], [-2.773, -2.219, 19.812], [-6.051, -4.716, 19.872], [-5.17, -9.7, 19.845], [-3.447, -4.879, 20.744], [-2.491, -9.89, 20.721], [-0.111, -2.353, 20.655], [0.844, -7.338, 20.789], [-6.015, -1.261, 20.738], [-5.029, -6.273, 20.854], [-0.693, -8.785, 20.716], [-1.664, -3.76, 20.779], [-6.736, -3.873, 21.643], [-5.82, -8.836, 21.666], [-3.359, -1.414, 21.741], [-2.392, -6.427, 21.701], [-4.889, -2.831, 21.634], [-3.968, -7.849, 21.739], [-1.593, -0.298, 21.782], [-0.622, -5.287, 21.81]]}}], "notes_on_the_results": {"notes": ["the search could add or remove atoms at the chemical potentials given, as if from a reservoir, and the interface energy includes what that gained; had the two crystals been their only source, with pure elements left over, the same cells would give 1.17 J/m², or less if those elements reacted in turn", "the learned potential has this contact's own cell up to 4% from r²SCAN's, so its choice of cells, and the strain energy that the interface energy rests on, are less sure"]}, "run_times": ["structure search with the learned potential PET-MAD, 2 runs (182 to 184 atoms): 1,576 to 1,606 s each on 16 vCPUs (AMD EPYC).", "r²SCAN relaxation in our DFT code, 2 runs (182 to 184 atoms): 405 to 411 s each on 16 vCPUs (AMD EPYC).", "r²SCAN single point in our DFT code (182 atoms): 765 s on 16 vCPUs (AMD EPYC).", "r²SCAN single point in our DFT code (184 atoms): 192 s on 16 vCPUs (AMD EPYC)."]}